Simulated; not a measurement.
{"formula": "Cr2Rh9Pt", "space_group": "P-1", "property": "Bader charges", "method": {"name": "r²SCAN, with Bader's analysis of the density", "program": "our DFT code", "known_error": "In our tests on over 100 crystals, our DFT code's and VASP's mean charges of an element differed by 0.01 e in the median, and by about 0.3 e at most, in perchlorates, where our DFT code's match a calculation with all the electrons."}, "notes": ["Sites are numbered by element in the order of the structure's list, and are given only where an element's atoms differ by 0.05 e or more.", "A Bader charge is not an oxidation state: in a salt it's usually smaller, and in an alloy it also counts how the atoms share the space.", "Our own script averages the atoms' charges, and gives any maximum of the density on a bond between two like atoms of a non-metal or metalloid to those atoms.", "Electrons between the atoms, as in an electride, count as an atom's unless the density has a maximum there.", "The values leave out spin–orbit coupling.", "The remaining notes are on the crystal's structure and ground state.", "r²SCAN puts the magnetic metals Cr, Fe and Co too low in energy beside many of their compounds, so one that has been made can seem unstable, most of all where that element is among its competing phases.", "r²SCAN can give a metal moments that are too large, or that the real one lacks, and can choose the wrong order."], "values": {"mean_charges_e": {"Cr": 0.99, "Rh": -0.16, "Pt": -0.51}, "charges_of_unlike_sites_e": {"Rh1": -0.31, "Rh2": -0.05, "Rh3": -0.22, "Rh4": -0.14, "Rh5": -0.17}, "mean_basin_volumes_Å3": {"Cr": 9.8, "Rh": 14.4, "Pt": 16.4}}, "structure": {"cell": {"a": 4.655, "b": 6.027, "c": 6.579, "alpha": 68.62, "beta": 90, "gamma": 74.98}, "sites": [["Cr", "2i", 0.415, 0.2514, 0.9198], ["Rh", "1a", 0, 0, 0], ["Rh", "2i", 0.0875, 0.2506, 0.5872], ["Rh", "2i", 0.1628, 0.4986, 0.1644], ["Rh", "2i", 0.2526, 0.7546, 0.756], ["Rh", "2i", 0.3319, 0.0038, 0.3278], ["Pt", "1h", 0.5, 0.5, 0.5]], "relaxed_in": "r²SCAN", "starting_structure": "a calculated one from the Alexandria database"}, "ground_state": {"method": "r²SCAN", "program": "our DFT code", "energy_above_hull_meV_per_atom": 29, "magnetic_order": "antiferromagnetic"}, "run_times": {"this_property": ["Our DFT code, r²SCAN single point with Bader charges (24 atoms, 280 k-points, spin-polarised): 2.7 min on 16 vCPUs (AMD EPYC)."]}}